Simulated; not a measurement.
{"formula": "KNaMnI4", "space_group": "P2_1/m", "property": "altermagnetism and spin splitting", "method": {"name": "r²SCAN+U+rVV10 (U = 1.7 eV on Mn)", "program": "dft", "known_error": "Its classing of a given order agreed with a second analysis for all 137 antiferromagnets in our tests, so it is as sure as the calculated order and structure."}, "notes": ["These values belong to the calculated collinear order, which may well not be the real one, and another order would have others.", "In the calculated order, spins are opposed in half of the Mn–Mn pairs at 5.98 Å and in half at 6.81 Å. The real crystal's pattern can be another.", "The values leave out spin–orbit coupling.", "The remaining notes are on the crystal's structure and ground state.", "In our tests on five chlorides and bromides, the gap in r²SCAN with a U was up to 1.5 eV too narrow.", "With spin–orbit coupling a gap in r²SCAN+U+rVV10 is usually too narrow, so it needn't be nearer the real one than the gap without.", "r²SCAN+U+rVV10 can choose the wrong magnetic order, or give one to a crystal that really has none."], "caution": "The crystal's structure or ground state is in some doubt; see the notes after the results.", "values": {"is_altermagnet": false, "largest_spin_moment_within_a_sphere_μB": 4.49}, "structure": {"cell": {"a": 7.58, "b": 8.075, "c": 9.222, "beta": 106.59}, "sites": [["K", "2e", 0.2161, 0.25, 0.051], ["Na", "2e", 0.2302, 0.25, 0.5619], ["Mn", "2e", 0.7657, 0.25, 0.6784], ["I", "2e", 0.5422, 0.25, 0.3947], ["I", "2e", 0.5726, 0.25, 0.8822], ["I", "4f", -0.011, 0.4946, 0.2682]], "relaxed_in": "r²SCAN+U+rVV10 (U = 1.7 eV on Mn)", "starting_structure": "a calculated one from the Alexandria database"}, "ground_state": {"method": "r²SCAN+U+rVV10", "program": "dft", "energy_above_hull_meV_per_atom": 43, "magnetic_order": "antiferromagnetic"}, "notes_on_the_results": {"notes": ["It isn't an altermagnet, since a translation takes one spin's atoms to the other's, which makes the two spins' bands the same at every k-point. None of the orders that were searched is one.", "The remaining notes are on the crystal's structure and ground state.", "The ground state's band edges weren't searched for again with spin–orbit coupling, so its gap with that may be too wide."]}}